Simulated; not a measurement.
{"step": "SiH3Cl* → SiH2Cl* + H*", "covered_by": "CH2CHCH2*, 2 in the cell, or 1.7 a nm²", "face": "NiSi(111)", "about": "Part of a network of reactions for the thermal atomic layer deposition of NiSi on itself. The slab was cut from the crystal at rev-vdW-DF2's lattice (a = 5.156, b = 3.364, c = 5.600 Å), and is 8.2 Å thick, with its lowest 57% of atoms held and Ni and Si outermost. In rev-vdW-DF2 it had the lowest surface energy, by only 1 to 3%, of 39 endings of 9 low-index faces that aren't polar, each in its smallest cell, at chemical potentials midway between those of the film's equilibria with its two neighbouring solids. In rev-vdW-DF2's tests of this slab with Cl, CO and an adatom, a finer k-mesh than the energies' moved an energy of adsorption by up to 0.01 eV (0.8%), a wider cell (where the site was the same) by 0.009 eV (0.7%), and more held layers by 0.03 eV (2.3%), where the percentages are of those energies' mean size.", "method": "Plane-wave PAW DFT in our DFT code. rev-vdW-DF2 made the structures and vibrations, from starts that learned potentials proposed, and r²SCAN+rVV10, optB88-vdW and RPBE are single points on those structures. optB88-vdW is close kin to rev-vdW-DF2, so their agreement shows little. RPBE has no dispersion, so it binds large fragments too weakly, to the slab and to each other. A star marks what is adsorbed. Energies are electronic, with no zero-point energy unless they say so. PET-MAD ran with D3 dispersion. The slab is Ni42Si48, with its lowest 51 atoms held, in a cell of 1.16 nm² by 25 Å, with a dipole correction. Its k-mesh is 2×2 shifted for structures and 3×3 shifted for energies, which are extrapolated from a Gaussian smearing of 0.2 eV. Each energy had a search for lower electronic states. rev-vdW-DF2's also tested for a magnet, and the other methods have spin only where it found one. In a bond or a structure the slab's atoms are marked (s) and the layer's (l), and z is from the slab's highest atom under the layer alone. Atoms count as bonded within 1.22 times the sum of their covalent radii plus 0.1 Å, and hollows of different stacking aren't told apart. Wavenumbers are with the slab held still, so by the reduced mass the stretch of a bond to one of its atoms is too low, by up to about half where that atom is much the lighter. The layer is held still too, so the stretch of a heavy atom's bond to one of its light atoms can be several times too low. The layer's copies are spectators, and whatever the equation names is added to them. Every structure has that same count, which stay whole on the slab but are arranged anew, and its energy is taken against the layer alone, as its own search arranged it, which needn't be the lowest way. What is added can squeeze the spectators into the rest of a small cell, which can cost more than on a wide face at this coverage. Only a metal atom that is added, bare or in a complex, may bond to spectators, and not if one of its ligands is their like. Any other bond to one counts as another species, and so as another step. Whether such a layer would form, or last at a process's temperature, isn't tested here. Each reactant and product is at its lowest found, in a cell of its own with the whole layer. But SiH3Cl* was sought by landing the free molecule, so a lower form may lie behind a barrier. A path may pass through such a form, and the values still count from the given one.", "the_layer_alone_in_rev-vdW-DF2": {"copies_by_their_bonds": {"C to 1 Si (×3)": 2}}, "search": "The learned potential PET-MAD began 18 scans and 40 guesses with the bonds half made, tried tops in 64 further arrangements of the spectators, and refined the lowest. DFT tried 3 of its lowest paths, and a lower one may exist. Moves between sites, of the spectators too, are taken to be faster than the step.", "known_errors": ["Against 15 barriers of small molecules on Ru, Rh, Ir and NiAl, derived from measurements (three are those of functionals that match molecular beams, one of them RPBE), the mean absolute error was 0.41 eV (46% of the mean size) in rev-vdW-DF2, 0.50 (55%) in r²SCAN+rVV10, 0.35 (39%) in optB88-vdW and 0.16 (18%) in RPBE. On average rev-vdW-DF2 put the 7 from the gas 0.56 eV (77%) too low, the 5 splittings on the surface 0.29 eV (31%) too low and the 3 recombinations 0.28 eV (22%) too high. In rev-vdW-DF2, 29 differences between them of over 0.2 eV (0.87 on average) were 58% off, and 86% had the right sign. So rev-vdW-DF2 missed our pass mark (0.2 eV and 25%, with differences under 50% off and 85% right in sign). RPBE met it. Trends between faces are barely tested. No measured case had a halogen, a precursor or a large ligand, or was on Mo or a silicide.", "That check is of clean faces. Among spectators only two values were checked, water's binding among O on Ru and CO's barrier to burning among O on Rh (with 0.44 of a layer, against the measured 0.5), and the mean absolute error was 0.18 eV (20% of the mean size) in rev-vdW-DF2, 0.33 (37%) in r²SCAN+rVV10, 0.18 (21%) in optB88-vdW and 0.27 (30%) in RPBE. These are too few for a pass.", "A lower arrangement may exist. A fragment that is no step's reactant has seldom had such a start.", "Of 161 random states and tops on covered faces, a search twice as long from another seed found one lower by over 0.1 eV for 29 (18%), by 1.12 eV at most, and only a higher one for 25. It found one for 1 of the 2 that had none.", "In 14 random cases with no spin in the narrower cells, VASP's r²SCAN+rVV10 gave the saddles' heights over their two ends within 0.008 eV of this program's on average (1.0% of their mean size), and 0.04 eV at worst."], "outcome": "The top is a saddle that was converged on DFT's forces, with a negative curvature along its mode. DFT relaxations from its two sides gave the structures before and after it. Those could stop at 0.05 eV/Å, so either may be a shelf and no true minimum.", "top_above_the_reactants_eV": {"covered": {"rev-vdW-DF2": 0.01, "r²SCAN+rVV10": 0.01, "optB88-vdW": 0.01, "RPBE": 0.03, "range": "0.02 eV, of values near zero (0.00 eV without RPBE)"}, "clean": {"rev-vdW-DF2": 0.17, "r²SCAN+rVV10": 0.14, "optB88-vdW": 0.22, "RPBE": 0.27}}, "top_above_the_free_molecule_eV": {"covered": {"rev-vdW-DF2": -0.5, "r²SCAN+rVV10": -0.62, "optB88-vdW": -0.43, "RPBE": 0.26, "range": "0.88 eV, 194% of their mean size (0.19 eV without RPBE)", "signs": "differ, but only by RPBE's"}, "clean": {"rev-vdW-DF2": -0.18, "r²SCAN+rVV10": -0.23, "optB88-vdW": -0.19, "RPBE": 0.45}}, "top_above_the_products_eV": {"covered": {"rev-vdW-DF2": 1.12, "r²SCAN+rVV10": 1.22, "optB88-vdW": 1.25, "RPBE": 1.25, "range": "0.13 eV, 11% of their mean size (0.13 eV without RPBE)"}, "clean": {"rev-vdW-DF2": 1.43, "r²SCAN+rVV10": 1.61, "optB88-vdW": 1.47, "RPBE": 1.48}}, "reaction_energy_eV": {"covered": {"rev-vdW-DF2": -1.11, "r²SCAN+rVV10": -1.21, "optB88-vdW": -1.24, "RPBE": -1.22, "range": "0.13 eV, 11% of their mean size (0.13 eV without RPBE)", "signs": "agree"}, "clean": {"rev-vdW-DF2": -1.26, "r²SCAN+rVV10": -1.47, "optB88-vdW": -1.24, "RPBE": -1.21}}, "rise_of_the_top_from_the_clean_face_eV": {"rev-vdW-DF2": -0.32, "r²SCAN+rVV10": -0.39, "optB88-vdW": -0.24, "RPBE": -0.19, "range": "0.20 eV, 70% of their mean size (0.15 eV without RPBE)", "signs": "agree"}, "entrance": "PET-MAD pressed the molecule through the layer onto the slab and lifted it off in several ways, and DFT relaxed only the highest point of the lowest one or two, with the height of its centre held and springs that keep its bonds from stretching far, which can raise it. A point whose layer then moved by over 0.8 Å is passed over, so the easiest way in may be lower. It lay 4.0 Å from the slab, and at -0.20 eV against the free molecule in rev-vdW-DF2. So no clear barrier over the gas was seen, but the potential may hide one further in.", "rates": {"about": "By transition-state theory, at kT/h over the highest in free energy of the top and the two sides, with no tunnelling, diffusion or count of equivalent paths. Where two fragments meet, a constant is per site, and is to be multiplied by both coverages. The adsorbate's atoms vibrate harmonically on a rigid slab, with imaginary modes and those under 50 cm⁻¹ raised to that, which understates the entropy of what is loosely bound. They leave out the layer's own vibrations and the entropy of its arrangements.", "°C": [200, 300, 400], "forward": {"rev-vdW-DF2_zero_point_change_to_the_top_eV": -0.03, "rev-vdW-DF2_prefactor_over_the_top_at_300_°C_per_s": "7.8e+12", "log10_rate_constant_per_s": {"rev-vdW-DF2": [13.0, 13.1, 13.1], "r²SCAN+rVV10": [13.0, 13.1, 13.1], "optB88-vdW": [13.0, 13.1, 13.1], "RPBE": [12.9, 12.9, 13.0], "range": [0.1, 0.2, 0.1], "range_without_RPBE": [0.0, 0.0, 0.0]}}, "backward": {"rev-vdW-DF2_zero_point_change_to_the_top_eV": -0.04, "rev-vdW-DF2_prefactor_over_the_top_at_300_°C_per_s": "5.8e+12", "log10_rate_constant_per_s": {"rev-vdW-DF2": [1.1, 3.3, 4.7], "r²SCAN+rVV10": [0.1, 2.4, 4.0], "optB88-vdW": [-0.2, 2.1, 3.7], "RPBE": [-0.1, 2.2, 3.8], "range": [1.3, 1.2, 1.0], "range_without_RPBE": [1.3, 1.2, 1.0]}}, "from_the_gas": {"about": "Of an ideal gas that is trapped at every collision, and then either leaves or takes this step, on 15 sites a nm². It assumes a free way to where the path begins, which may be a ready hole in the layer, so the real chance may be orders of magnitude lower.", "collisions_per_site_and_s_at_10_Pa": [9900.0, 9000.0, 8300.0], "log10_chance_per_collision_if_the_way_in_is_free": {"rev-vdW-DF2": [0.0, 0.0, -0.1], "r²SCAN+rVV10": [0.0, 0.0, 0.0], "optB88-vdW": [0.0, -0.1, -0.2], "RPBE": [-6.0, -5.4, -5.0], "range": [6.0, 5.4, 5.0], "range_without_RPBE": [0.0, 0.1, 0.2]}}}, "in_rev-vdW-DF2": {"apart": {"SiH3Cl*": "Si to 1 Ni and 1 Si; H to 1 Ni", "H*": "H to 1 Si", "SiH2Cl*": "Si to 1 Si"}, "along_the_path": {"before": {"eV_against_the_top_on_the_structures_mesh": -0.01, "parting_Si1–H4_Å": 1.81, "bonded": "Si to 1 Ni and 1 Si; H to 1 Ni"}, "top": {"eV_against_the_top_on_the_structures_mesh": 0.0, "parting_Si1–H4_Å": 2.04, "bonded": "Si to 1 Ni and 1 Si; H to 1 Ni"}, "after": {"eV_against_the_top_on_the_structures_mesh": -0.12, "parting_Si1–H4_Å": 2.82, "bonded": "Si to 1 Ni and 1 Si; H to 1 Ni and 1 Si"}}, "at_the_top": {"bonds_to_the_slab_Å": {"Si1–Ni(s)": [2.33], "Si1–Si(s)": [2.74], "H4–Ni(s)": [1.49]}, "own_bonds_Å": {"Si1–H2": 1.5, "Si1–H3": 1.51, "Si1–Cl5": 2.13}, "bader_charge_e": -0.15, "bader_charges_e": {"Si1": 2.07, "H2": -0.65, "H3": -0.64, "H4": -0.18, "Cl5": -0.76}, "work_function_eV": {"the_layer_alone": 4.2, "with_it": 4.59}, "wavenumbers_cm-1": "212i 49 56 110 141 264 429 462 577 686 760 873 1899 2034 2111", "to_the_nearest_spectators_Å": ["Cl5–H(l) 2.79", "Cl5–H(l) 3.25"], "structure_Å": "Si1 0.00 0.00 2.03; H2 0.90 0.81 2.91; H3 -1.39 0.58 2.11; H4 1.71 -0.49 1.04; Cl5 -0.20 -1.82 3.13; Ni(s) 0.76 -0.50 -0.11; Si(s) 0.27 1.78 -0.04; H(l) 2.43 -2.22 2.29; H(l) -2.49 -3.83 2.00"}}, "notes": ["SiH3Cl* is bound differently on the clean face (no bond to the slab), so the two faces' values are of unlike states.", "On the clean face, the saddle's mode hardly changes the reacting Si–H distance, so it's mainly another motion, such as a turn, a slide or an approach to the slab.", "The two faces' tops are bound in unlike ways, so their difference includes a change of path.", "In RPBE the reactant lies above the free molecule at this structure, so barriers and rates from that state mean little there."], "doubts": ["Some of these results are doubtful; see the notes after them."], "notes_on_the_results": {"doubts": ["In rev-vdW-DF2 the minimum just after the top is shallow, and lies about 1.01 eV above the products' own states. The way on from there wasn't followed, so the barrier may be too low."]}, "run_times": ["a search for a fragment's layers with the learned potential PET-MAD (154 atoms): 4,420 s on 16 vCPUs (AMD EPYC).", "anneals by molecular dynamics, and relaxations with a learned potential, and not DFT (106 atoms): 54 s on one shared H100.", "relaxations with a learned potential, and not DFT (106 atoms): 1 s on one shared H100.", "rev-vdW-DF2 relaxation of a slab in our DFT code, 3 runs (106 atoms): 67 to 127 s each on 16 vCPUs (AMD EPYC).", "rev-vdW-DF2 single point on a slab in our DFT code, with a search for lower electronic states, 4 runs (106 to 111 atoms): 37 to 421 s each on 16 vCPUs (AMD EPYC).", "a search for a fragment's poses with the learned potential PET-MAD (95 atoms): 294 s on 16 vCPUs (AMD EPYC).", "a search for a step's saddles with the learned potential PET-MAD, 2 runs (95 to 111 atoms): 2,098 to 2,940 s each on 16 vCPUs (AMD EPYC).", "a search for a fragment's poses among spectators with the learned potential PET-MAD (111 atoms): 1,330 s on 16 vCPUs (Intel Xeon).", "rev-vdW-DF2 search for a saddle and its ends in our DFT code, with the learned potential PET-MAD choosing the steps (111 atoms): 1,006 s on 16 vCPUs (Intel Xeon).", "r²SCAN+rVV10 single point on a slab in our DFT code, with a search for lower electronic states, 2 runs (106 to 111 atoms): 153 to 218 s each on 16 vCPUs (AMD EPYC, Intel Xeon).", "optB88-vdW single point on a slab in our DFT code, with a search for lower electronic states, 2 runs (106 to 111 atoms): 78 to 141 s each on 16 vCPUs (AMD EPYC, Intel Xeon).", "RPBE single point on a slab in our DFT code, with a search for lower electronic states, 2 runs (106 to 111 atoms): 36 to 63 s each on 16 vCPUs (AMD EPYC).", "rev-vdW-DF2 force constants of an adsorbate by finite differences in our DFT code (111 atoms): 357 s on 16 vCPUs (AMD EPYC)."]}